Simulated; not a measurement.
{"formula": "Ba2Sr6Ca", "space_group": "C2/m", "property": "plasma frequency and Fermi velocity", "method": {"name": "r²SCAN", "program": "The DFT code and BoltzTraP2 26.3.1", "known_error": "In our tests on 28 metals, its plasma frequencies missed the measured ones by 13% in the median and were mostly too high, most of all in the magnets Fe and FeSn, at 1.7 and 2.6 times the measured."}, "notes": ["BoltzTraP2 interpolated the bands from 7282 irreducible k-points. The sums over the Fermi surface are at 300 K, without spin–orbit coupling. The plasma frequency is Drude's, unscreened. All electrons are taken to have one mean free path λ, which isn't calculated. Correlations that make electrons heavier are left out.", "These are the figures of the magnetic order that is given, and can change much with that order."], "caution": "The crystal's structure or ground state is in some doubt; see the notes after the results.", "values": {"plasma_frequency_eV": 1.9, "rms_fermi_velocity_1e5_m_per_s": 3.38, "resistivity_times_mean_free_path_1e-16_ohm_m2": 51.4, "lowest_plasma_frequency_eV": 1.45, "highest_plasma_frequency_eV": 2.22, "resistivity_times_mean_free_path_along_best_axis_1e-16_ohm_m2": 35.9, "resistivity_times_mean_free_path_along_worst_axis_1e-16_ohm_m2": 102}, "structure": {"cell": {"a": 10.739, "b": 21.332, "c": 4.572, "beta": 100.29}, "sites": [["Ba", "4g", 0, 0.1596, 0], ["Sr", "4i", 0.3259, 0, 0.1633], ["Sr", "8j", 0.1632, 0.3361, 0.3315], ["Ca", "2c", 0, 0, 0.5]], "relaxed_in": "r²SCAN", "starting_structure": "a calculated one from the Alexandria database"}, "ground_state": {"method": "r²SCAN", "program": "dft", "energy_above_hull_meV_per_atom": 38, "magnetic_order": "ferromagnetic", "kind_of_order_is_decided_in_this_method": false}, "notes_on_the_results": {"notes": ["The plasma frequency is 2.22 eV at 18° from c, 1.96 at 18° from the normal to the bc plane and 1.45 along b, with a root mean square of 1.90.", "The resistivity times λ is 35.9 × 10⁻¹⁶ Ω m² at 4° from c, 48.2 at 4° from the normal to the bc plane and 102 along b, with a harmonic mean of 51.4.", "The mean plasma frequency is 1.46 eV for the majority spin and 1.21 eV for the minority spin, which add in squares. In these sums the two spins have 0.27 and 0.42 states per eV and atom, with root-mean-square velocities of 4.17 and 2.75 × 10⁵ m/s. With one relaxation time, the current's spin polarisation is 19%, in favour of the majority spin.", "The remaining notes are on the crystal's structure and ground state.", "Another structure of this formula, one from Alexandria in space group C2/m too but with its atoms arranged differently, lies 26 meV per atom below the crystal.", "DFT often gives a metal weak moments that the real one lacks, so this one's may not be real.", "In the search of magnetic orders, one start lost its moments as it relaxed, and ended about 36 meV per atom below the ground state that is given, in another structure. So the crystal has a lower form."]}, "run_times": {"this_property": ["r²SCAN single point with band energies, 18 runs (9 atoms, 192 k-points, spin-polarised): from 60 s (bands at 52 k-points) to 2.2 min (bands at 1,213 k-points) on 16 vCPUs (AMD EPYC), summing to 31 min.", "BoltzTraP2, band interpolation and Boltzmann transport, 5 runs (9 atoms, 19 bands): from 3 s (52 irreducible k-points) to 42 s (2,608 irreducible k-points) on 4 vCPUs (Intel Xeon), summing to 61 s.", "BoltzTraP2, band interpolation and Boltzmann transport (9 atoms, 19 bands, 7,282 irreducible k-points): 2.5 min on 32 vCPUs (AMD EPYC).", "Together these used 9.6 vCPU-hours."]}}